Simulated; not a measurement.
{"formula": "La2Ir2Al", "space_group": "C2/c", "property": "optical response and colour of a metal", "method": {"name": "r²SCAN", "program": "dft", "known_error": "In our tests on 21 metals, its reflectance near 633 nm missed the measured one by 4 percentage points in the median, but by 19 to 28 in copper, TiN and AuAl₂, and in an earlier test by 38 in VN."}, "notes": ["The spectrum is that of independent particles, without local fields or spin–orbit coupling. The free electrons' damping isn't calculated, but taken as 0.1 eV. The transitions between bands are smeared by 0.1 eV, and their lifetimes, which would smooth peaks and dips, are left out.", "A reflectance is a flat surface's at normal incidence, and the colour is that of its mirror reflection in daylight. They and ε are means over polarisations. The film is free-standing and has that mean ε, and the sunlight is AM1.5G. The sphere is far smaller than the wavelength, and a value for a range is a mean over photon energy. The dip is the lowest clear local minimum from 390 to 750 nm, and its place is only rough.", "r²SCAN misplaces the f levels of La, so the transitions from or to them are unreliable.", "The lowest plasmon is taken as the first energy at which ε₁ rises through zero with an ε₂ under 2, or under 5 if that zero is sharp. The strongest peak of energy loss can lie far higher. Over 8 eV ε₁ often grazes zero, so the plasmon can be many eV wide, and another zero could have counted. Its energy hasn't been tested against measurement."], "structure": {"cell": {"a": 10.195, "b": 5.772, "c": 7.816, "beta": 103.38}, "sites": [["La", "8f", 0.1472, 0.1454, 0.1475], ["Ir", "8f", 0.1321, 0.3646, 0.5065], ["Al", "4e", 0, 0.613, 0.25]], "relaxed_in": "r²SCAN", "starting_structure": "a calculated one from the Alexandria database"}, "values": {"unscreened_plasma_energy_of_free_electrons_eV": 2.32, "least_unscreened_plasma_energy_over_polarisations_eV": 2.2, "polarisation_of_plasmon_and_onset": "in the direction in which the crystal conducts best", "lowest_plasmon_eV": 12.27, "interband_onset_eV": null, "reflectance_percent": {"450 nm": 48, "550 nm": 47, "633 nm": 51, "650 nm": 53}, "permittivity_at_633_nm": {"ε1": 0.61, "ε2": 18}, "dip_in_reflectance": {"wavelength_nm": 540, "reflectance_percent": 47}, "interband_ε2": {"0.5 eV": 77, "0.75 eV": 49, "1 eV": 37, "1.25 eV": 29, "1.5 eV": 25, "2 eV": 17, "3 eV": 17, "5 eV": 8.1}, "colour_CIELAB": {"L*": 75, "a*": 3, "b*": 0, "C*": 3}, "sunlight_absorbed_by_an_opaque_piece_percent": 45, "daylight_through_a_10_nm_film_percent": 27, "width_of_hyperbolic_range_eV": 0.0, "absorption_of_a_small_sphere_in_water_um2_per_um3": {"400 to 700 nm": 13, "700 to 1350 nm": 5.1}, "mean_interband_ε2_from_800_to_2500_nm": 40}, "ground_state": {"method": "r²SCAN", "program": "dft", "energy_above_hull_meV_per_atom": 0, "magnetic_order": "none"}, "notes_on_the_results": {"notes": ["The free electrons' plasma energy is 2.32 eV (2.5 at 6° from c, 2.3 along b and 2.2 nearly perpendicular to the bc plane). The plasmon is given for light polarised in the direction in which the crystal conducts best. That polarisation's ε₁ first rises through zero at 0.23 eV, but with an ε₂ of 169 that is too damped to count as a plasmon. The lowest zero that is sharp, or has little loss, is the plasmon at 12.27 eV.", "For light polarised in the direction in which the crystal conducts best, the ε₂ of the transitions between bands is already over 1 at 0.3 eV, the lowest energy that is looked at, so no onset is given. A clear window, in which it stays under 1 just above the plasmon, is looked for only where the plasmon lies under 5 eV.", "At 633 nm, by axis, ε is −3.1 + 18i at 23° from c, 0.78 + 16i along b and 4.2 + 19i at 37° from a. Depending on the polarisation, the reflectance runs from 49 to 54%, a contrast of 5 points.", "The absorption of a small sphere of it in water has no strong, clear peak between 0.5 and 5 eV, but rises to 66 μm² per μm³ by 5 eV. The sphere's plasmon needs ε₁ near −3.5 and a small ε₂.", "From 0.44 eV to 2.40 eV, ε₁ is negative for one polarisation and positive for another, and that is the widest of several such stretches. But to count as hyperbolic it has to be larger in size than ε₂ in both, and no such range is 0.05 eV wide. Within that stretch it comes nearest at 0.76 eV, where ε is −16 + 44i along b and 17 + 37i nearly perpendicular to the bc plane."]}, "run_times": {"this_property": ["r²SCAN single point with independent-particle optics (10 atoms, 300 k-points, 192 bands, k·p interpolation between the k-points): 1.8 min on 16 vCPUs (AMD EPYC)."]}}